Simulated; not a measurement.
{"formula": "LiB3O5", "space_group": "Pna2_1", "property": "relaxed structure and ground state", "method": {"name": "r²SCAN+rVV10", "program": "dft", "in_general": "The crystal is relaxed with density functional theory in a plane-wave PAW code, using r²SCAN+rVV10, with spin. That is r²SCAN, a meta-GGA functional, with the nonlocal rVV10 term for dispersion forces. DFT starts from a learned potential's guess (PET-MAD or PET-OMat) where that lies near the starting structure, and from the starting structure too where the guess goes far. A few collinear magnetic orders are tried wherever a moment survives, and the relaxation keeps the starting symmetry unless such an order lowers it. All this is at 0 K, for perfectly ordered crystals, without zero-point energy, spin–orbit coupling or a Hubbard U."}, "values": {"volume_Å3_per_atom": 8.76, "density_g_per_cm3": 2.51, "formation_energy_eV_per_atom": -2.618, "cohesive_energy_eV_per_atom": 6.48, "band_gap_eV": 7.14, "least_direct_gap_eV": 7.14, "magnetic_order": "none"}, "structure": {"cell": {"a": 8.327, "b": 7.329, "c": 5.168}, "sites": [["Li", "4a", 0.0839, 0.0681, 0], ["B", "4a", 0.0093, 0.6648, 0.1421], ["B", "4a", 0.1566, 0.7495, 0.7623], ["B", "4a", 0.1966, 0.4431, 0.9442], ["O", "4a", 0.0588, 0.7994, 0.9685], ["O", "4a", 0.0866, 0.5033, 0.147], ["O", "4a", 0.1181, 0.2943, 0.7972], ["O", "4a", 0.157, 0.8747, 0.5662], ["O", "4a", 0.2411, 0.5913, 0.7618]], "relaxed_in": "r²SCAN+rVV10", "starting_structure": "a measured one from the Crystallography Open Database", "before_relaxation": {"space_group": "Pna2_1", "cell": {"a": 8.444, "b": 7.378, "c": 5.142}, "sites": [["Li", "4a", 0.0872, 0.0667, 0], ["B", "4a", 0.0097, 0.6643, 0.1448], ["B", "4a", 0.1571, 0.7485, 0.7651], ["B", "4a", 0.1943, 0.4432, 0.9481], ["O", "4a", 0.0581, 0.7978, 0.9694], ["O", "4a", 0.0865, 0.5044, 0.152], ["O", "4a", 0.1161, 0.2954, 0.8008], ["O", "4a", 0.1613, 0.8748, 0.5707], ["O", "4a", 0.2388, 0.5903, 0.7646]]}}, "measured": ["Measured at 293 K: a = 8.444 Å, b = 7.378 Å and c = 5.142 Å (Acta Crystallographica B, 1997; COD 2101954). The relaxed volume is 1.6% smaller. In the measured cell, the relaxed fractional coordinates put every atom within 0.04 Å of its measured place."], "notes_on_the_results": {"notes": ["Relaxed LiB₃O₅: space group Pna2_1, 36 atoms in the primitive cell, 8.76 Å³ per atom, 2.51 g/cm³", "Neighbours: Li has 5 O (4 at 1.98 to 2.08 and 1 at 2.72 Å) [1 more O at 2.87 Å]. B1 and B2 have 3 O at 1.35 to 1.40 Å. B3 has 4 O (2 at 1.46 and 2 at 1.48 Å). O1, O3 and O5 have 2 B at 1.36 to 1.48 Å (119 to 120° apart) and 1 Li at 1.98 to 2.00 Å. O2 has 2 B at 1.35 and 1.46 Å (123° apart). O4 has 2 B at 1.37 and 1.46 Å (124° apart) and 2 Li at 2.08 and 2.72 Å. The shortest Li–B distance is 2.71 Å and Li–Li 3.10 Å.", "Formation energy: −2.618 eV per atom, from bcc Li (space group Im-3m), α-rhombohedral B (space group R-3m) and O₂ molecules.", "Cohesive energy: 6.48 eV per atom, from free atoms. The elements' own are Li 1.62, B 6.30, O 2.85.", "Magnetism: no moments survive from a start with parallel spins.", "Band gap (r²SCAN+rVV10): 7.14 eV, direct, at Γ."]}, "run_times": {"this_calculation": ["The learned potential PET-MAD, first guess at the structure, which DFT may not use (36 atoms): 16 s on 4 vCPUs (Intel Xeon).", "r²SCAN+rVV10 single point, 2 runs (36 atoms): 24 s (175 k-points) and 43 s (45 k-points, spin-polarised) on 16 vCPUs.", "r²SCAN+rVV10 relaxation (36 atoms, 45 k-points, 7 steps): 64 s on 16 vCPUs (Intel Xeon).", "r²SCAN+rVV10 single point with band energies, 2 runs (36 atoms, 36 k-points): 18 s (bands at 5 k-points) and 34 s (bands at 81 k-points) on 16 vCPUs.", "Together these used 50 vCPU-minutes."]}}